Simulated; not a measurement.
{"material": "amorphous Ta₅₉Sr₁₈Zr₁₈Si₅ oxide", "nominal_atomic_percent": {"O": 67.9, "Si": 1.61, "Sr": 5.78, "Ta": 18.94, "Zr": 5.78}, "how_its_cells_were_made": "The learned potential PET-MAD-S 1.6 cooled 6 melts of about 101 atoms (starting temperature 3800 to 4500 K) at 83 to 99 K/ps, with its pressure corrected to DFT's, to 45% of their starting temperature, and then to 300 K in a few ps. VASP, in r²SCAN+rVV10 without spin, then relaxed each glass's atoms and volume at 0 K. Springs kept the hot anions from pairing. So fast a quench leaves more disorder than a real glass has, and the composition may really crystallise or unmix.", "cell": "Number 2 of 6. One cell's values scatter about the glass's.", "atoms_in_the_cell": {"O": 67, "Si": 2, "Sr": 6, "Ta": 18, "Zr": 6}, "structure": {"method": "A learned potential's quench, last relaxed in r²SCAN+rVV10 by our DFT code.", "cubic_cell_side_angstrom": 11.02, "positions_angstrom": {"O": [[0.19, 7.68, 10.7], [3.45, 3.09, 8.4], [1.53, 6.16, 3.37], [6.4, 6.46, 4.21], [9.98, 5.02, 8.09], [1.68, 9.4, 1.69], [10.04, 4.41, 5.69], [5.83, 7.62, 1.49], [3.81, 1.54, 10.48], [0.44, 1.89, 1.15], [1.58, 3.3, 3.7], [3.77, 2.55, 5.74], [5.46, 10.6, 9.2], [5.81, 7.21, 7.7], [2.41, 5.74, 6.66], [4.11, 8.01, 5.2], [8.96, 7.2, 8.96], [7.23, 3.88, 5.61], [4.27, 10.93, 4.47], [3.23, 0.14, 7.88], [6.31, 2.36, 8.68], [7.92, 9.21, 1.59], [7.27, 4.95, 8.37], [10.25, 0.15, 6.6], [9.17, 2.38, 8.23], [8.22, 10.95, 4.17], [6.11, 2.07, 3.95], [4.97, 9.57, 6.83], [6.91, 8.6, 9.88], [9.95, 5.12, 0.04], [6.01, 10.92, 2.28], [10.83, 10.08, 9.28], [7.25, 5.97, 10.87], [9.21, 0.99, 2.18], [6.47, 0.62, 6.17], [4.1, 3.35, 3.22], [0.95, 1.54, 8.41], [2.37, 3.76, 1.08], [1.21, 3.35, 6.6], [9.69, 1.27, 10.41], [10.42, 10.32, 0.98], [5.0, 3.96, 10.85], [2.49, 9.08, 9.79], [6.26, 9.05, 4.06], [8.15, 6.53, 6.18], [9.32, 3.96, 2.6], [2.19, 9.22, 4.25], [3.77, 5.9, 1.62], [4.99, 4.69, 6.85], [5.08, 6.18, 9.77], [4.41, 9.93, 0.34], [3.3, 1.21, 2.03], [1.05, 5.96, 8.74], [1.19, 0.54, 3.41], [6.5, 4.67, 1.91], [1.78, 0.24, 10.7], [8.71, 8.32, 3.85], [7.88, 3.27, 0.01], [8.15, 0.12, 8.58], [10.76, 9.45, 3.57], [7.08, 0.76, 10.94], [2.16, 0.63, 5.78], [2.15, 8.65, 6.76], [0.27, 6.72, 5.83], [8.49, 6.47, 2.09], [3.72, 5.44, 4.4], [7.51, 9.1, 6.76]], "Si": [[10.19, 0.94, 0.88], [1.22, 9.97, 3.16]], "Sr": [[3.27, 7.18, 8.45], [10.27, 2.25, 4.21], [9.85, 8.79, 6.14], [4.08, 9.02, 2.59], [10.14, 6.05, 3.78], [5.74, 2.26, 1.47]], "Ta": [[10.28, 0.72, 8.31], [2.46, 2.04, 7.25], [2.32, 1.94, 0.68], [5.36, 5.62, 0.64], [0.57, 5.14, 6.92], [8.4, 4.72, 1.23], [8.37, 4.81, 6.72], [3.61, 10.78, 9.81], [9.1, 10.04, 2.79], [3.25, 9.97, 6.05], [0.85, 9.47, 10.77], [7.14, 7.59, 2.92], [7.01, 6.88, 9.17], [6.62, 10.52, 7.59], [2.72, 4.7, 2.85], [7.88, 1.97, 9.64], [10.41, 6.24, 9.68], [6.23, 0.25, 4.15]], "Zr": [[2.38, 6.97, 5.11], [5.24, 4.04, 8.72], [6.1, 7.81, 5.82], [5.19, 3.95, 5.04], [6.41, 9.96, 0.25], [2.86, 1.71, 4.03]]}}, "density": {"method": "The volume that VASP's r²SCAN+rVV10 gave after the learned potential's quench.", "known_error": "It was 4% from the measured density (root mean square) in 45 oxide glasses and dense films.", "g_per_cm3": 6.77}, "thermal_conductivity": {"method": "Calculated by the harmonic theory of Allen and Feldman, in r²SCAN+rVV10 without spin, by our plane-wave PAW DFT code. That relaxed the cell's atoms again at its volume, to 0.003 eV/Å, and found its force constants by perturbation theory, at 500 eV and Γ. They were interpolated to 4×4×4 wavevectors, with the long-ranged forces of the Born charges. A mode's diffusivity sums its couplings to the others by the heat flux, and we gave that sum's delta function a Gaussian's standard deviation of 1.1 meV, which is four spacings of the lower half of the modes. The modes have Bose–Einstein statistics, and the structure is frozen at every temperature. Anharmonicity, the long free paths of sound waves, any electrons' heat and a film's interfaces are left out.", "known_error": "It usually reads low, and it failed its check on films. For about 55 bulk oxide glasses at room temperature, it gave a median 0.8 of the measured value, and 0.65 to 1.1 for eight in ten. About a quarter of those were measured as diffusivities, which we multiplied by our own heat capacities. For 19 oxide and nitride films the median was 0.8 too, but that range was 0.5 to 1.6, and it predicted the changes between one laboratory's films no better than assuming none. In–Zn and In–Ga–Zn oxides read 0.45 to 0.75, and no oxide of Hf or Zr could be checked. Other temperatures are nearly unchecked, and the cold values can be much lower still, as Si₃N₄'s was at 100 K.", "at_300_k_w_per_m_k": 0.67, "along_x_y_and_z_at_300_k_w_per_m_k": [0.669, 0.668, 0.673], "by_temperature_w_per_m_k": {"100 K": 0.339, "150 K": 0.462, "200 K": 0.554, "250 K": 0.621, "300 K": 0.67, "400 K": 0.733, "500 K": 0.77, "600 K": 0.792}}, "dielectric_response": {"method": "Perturbation theory in r²SCAN+rVV10 by our DFT code, on a shifted 2×2×2 mesh, with the ions' part from the harmonic modes at Γ. One soft mode can dominate that part in a cell.", "known_error": "These weren't themselves checked against measurements. In 356 oxide cells both constants were a median 2% above those of a method in VASP, whose static constant erred by about 25% against measured oxides. That one was 1.6 to 1.8 times too high for five of nine films with much La or Zr, and only 0.4 to 0.6 of the four highest measured constants, those of Nb₂O₅, SrTa₂O₆, LaLuO₃ and a bismuth borate.", "electronic_dielectric_constant": 4.08, "static_dielectric_constant": 17.5, "mean_born_charges_e": {"O": -2.38, "Si": 3.64, "Sr": 2.69, "Ta": 5.83, "Zr": 5.22}}, "run_times": ["r²SCAN+rVV10 relaxation, perturbation theory with a field and Allen–Feldman sums in our DFT code (99 atoms): 620 s on 16 vCPUs (AMD EPYC)."]}